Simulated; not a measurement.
{"formula": "Zn2GeSiN4", "space_group": "I-4", "property": "point defect", "of": {"defect": "O on N's site"}, "method": {"name": "r²SCAN supercell at one k-point, searched from several starting structures in PBEsol, corrected for its size, and set against HSE06's band edges", "program": "VASP 6.6.1, with our DFT code for the band edges and the permittivity, and pydefect 0.10.1 for the correction", "known_error": "Twenty donors' levels were 0.15 eV from measured ones on average, but the seven deeper than 0.1 eV were 0.4 off and the worst 1.4; formation energies were 0.5 eV off for Schottky and Frenkel pairs, nearly all in halides, and a like calculation of neutral oxygen vacancies was 0.8 eV off."}, "notes": ["Charges from +1 to −1 were calculated, in a supercell of 80 atoms whose images lie 9.6 Å apart. There, at one mean-value k-point, away from Γ, VASP relaxed eleven defect structures with PBEsol, and then, with r²SCAN, the best at each charge that the defect held. A relaxation stops, often at its first step in the second functional, once it is predicted to gain under 4 meV more in the first or 8 meV in the second, and that gain is counted. One that runs out of steps may have up to 50 meV left. The size correction (after Kumagai and Oba) uses a static permittivity of 9.5 to 9.8 by axis.", "The remaining notes are on the crystal's structure and ground state.", "The gap in r²SCAN is typically 20 to 30% too narrow, by our tests."], "caution": "Some of these results are doubtful; see the notes after them.", "values": {"host_band_gap_eV": 4.0, "stable_charges": [1, 0], "further_charges_may_be_stable": true, "transition_levels": [{"charges": "+1/0", "above_valence_band_eV": null, "below_conduction_band_eV": null}], "formation_energy_with_fermi_level_at_valence_band_top_eV": {"+1": -1.76, "0": null, "-1": 5.96}, "formation_energy_with_fermi_level_in_mid_gap_eV": 0.24, "growth_for_these_energies": {"chemical_potentials_from_elements_at_0_K_eV": {"O": -3.33, "N": -0.67}, "in_equilibrium_with": ["the phases into which the crystal would decompose, in its place", "elemental Ge", "elemental Zn", "solid ZnGeN₂ from the Materials Project", "solid ZnSiN₂ from the Materials Project", "solid Zn₂SiO₄ from the Materials Project"]}, "unpaired_electrons": {"+1": 0, "0": 1}}, "structure": {"cell": {"a": 4.496, "c": 8.515}, "sites": [["Zn", "2a", 0, 0, 0], ["Zn", "2c", 0, 0.5, 0.25], ["Ge", "2b", 0, 0, 0.5], ["Si", "2d", 0, 0.5, 0.75], ["N", "8g", 0.2059, 0.2607, 0.6299]], "relaxed_in": "r²SCAN", "starting_structure": "a calculated one from the Open Quantum Materials Database"}, "ground_state": {"method": "r²SCAN", "program": "our DFT code", "energy_above_hull_meV_per_atom": 9, "magnetic_order": "none"}, "notes_on_the_results": {"notes": ["Aligned by the mean electrostatic potential, HSE06's valence-band top lies 0.70 eV below r²SCAN's, and its conduction-band bottom 0.25 eV above r²SCAN's, whose gap is 3.05 eV with the supercell's settings. Unless it is said below, a deep level stays put while those edges move, so its depth changes by that edge's shift.", "It isn't known whether the defect can turn negative.", "At a charge of +1, it has 1 Si at 1.74 Å, 1 Ge at 1.94 Å and 2 Zn at 2.19 to 2.22 Å, where N had 1 Si at 1.75 Å, 1 Ge at 1.86 Å and 2 Zn at 2.04 Å. At a charge of 0 the defect has the localised electron. 35% of its orbital is on one Ge, with 16% on one O and 28% in all on three N nearby. The Ge's 3 bonds to N, of 1.84 Å, lengthen by 0.06 Å, and its bond to O, of 1.94 Å, lengthens by 0.35 Å.", "At a charge of −1 it or the atoms near it can rearrange, but the best such structure that was found misses being stable by 0.01 eV where it comes nearest: it has 1 Si at 1.61 Å and 2 Zn at 1.96 to 2.02 Å, where N had 1 Si at 1.75 Å, 1 Ge at 1.86 Å and 2 Zn at 2.04 Å (of which 1 Ge is now 2.53 Å away), and lies 0.7 Å off the site.", "By these energies the crystal can't form from N₂ at 1000 K and 1 bar (−1.03 eV for N), so, of the growths that its competing phases allow, the one that needs the least of that gas is taken, whether or not it is the best. These energies put the crystal 9 meV per atom above its competing phases of other formulas, which is within the functional's error, so it is taken as level with them, which narrows the chemical potentials' range or fixes them.", "The following capture's numbers are only for information, and aren't settled, since the energy of one of its two charges isn't. At a charge of 0 the defect can capture a hole from the valence-band top, which frees 3.70 eV. The atoms then move, by 2.5 amu^½ Å in mass-weighted distance, and give 1.31 eV to phonons, so the emission peaks at 2.39 eV. Of that relaxation, 0.16 eV is the correction for the cell's size, mostly for the ions' polarisation beyond it. The motion and its forces are only those within the cell. By the forces that set off that motion, the phonons' mean energy is 57 meV, and so the Huang–Rhys factor is 23. That makes the band 0.64 eV wide at half its height in the cold, and 0.72 eV at 300 K. The two states' parabolas cross 1.1 eV up, which is the classical barrier to capture without light. Any error in HSE06's gap passes into these energies.", "At a charge of 0 the electron is loosely trapped. In our tests such ones came out up to 1.1 eV deeper than in HSE06, so that charge's energy and levels aren't settled.", "These numbers aren't settled, and are only for information. With the Fermi level at the valence-band top, the formation energy came out at 1.94 eV at a charge of 0. A localised carrier's energy is from an orbital of the distorted cell without it, and moves with its band edge from r²SCAN to HSE06. Counted from the valence-band top, the runs put the level (+1/0) at 3.70 eV.", "With the Fermi level less than 1.76 eV above the valence-band top its energy is below zero, so it would form until it had pushed the Fermi level back.", "Only the nearest neighbours are listed, so longer bonds may be left out. HSE06 often makes so wide a gap too narrow, by a few tenths of an eV or, in the widest, by over 2 eV, so levels may lie further from one edge or both than is given, and one just inside the true gap may be missed. The edges' error also passes into the formation energies of charged states, and of those with a shallow or localised carrier.", "Another form of this crystal is 4 meV per atom lower, so this one may be unstable to a distortion that this supercell can't hold."]}, "run_times": {"this_property": ["Our DFT code, r²SCAN single point (8 atoms, 5×5×5 k-mesh): 5 s on 4 vCPUs (AMD EPYC).", "Our DFT code, HSE06 single point with band energies (8 atoms, 75 k-points, bands at 3 k-points): 25 s on 16 vCPUs (AMD EPYC).", "Our DFT code, r²SCAN single point with band energies (8 atoms, 245 k-points, bands at 4 k-points): 7 s on 4 vCPUs (AMD EPYC).", "Our DFT code, r²SCAN DFPT Γ-point phonons, permittivity and Born charges with their ground state (8 atoms, 5×5×5 k-mesh, further k-points of its own for the field's response): 21 s on 16 vCPUs (Intel Xeon).", "pydefect, finite-size charge corrections, 14 runs: 2 to 4 s each on 4 vCPUs, summing to 39 s.", "Its runs, timed or not, include those on the perfect crystal, and any on an element, but not those behind its hull of competing phases."]}}